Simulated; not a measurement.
{"formula": "NiRh18Zn10B8", "space_group": "P4/mbm", "property": "orbital make-up of the electronic states", "method": {"name": "r²SCAN, with Löwdin's projections of the states", "program": "our DFT code", "known_error": "In our tests on 61 crystals, our DFT code and VASP agreed within 0.05 eV on a centre and 1 point on a share nine times in ten, but another choice of orbitals often changes a share by 10 to 60% of itself, and typically moves a centre by 0.1 eV, or by 0.3 for an early metal's d and 0.7 for a metal's p."}, "notes": ["Our DFT code projects the states on free atoms' orbitals, made orthogonal by Löwdin's method, and our own script averages over energy, so counts and shares are approximate.", "A shell's centre is the mean energy of the middle 80% of its filled states, over all its element's atoms, and its marks are the means around their 10% and 90% points. Its count includes its share of the bonds, so a formally empty shell has one too.", "In our tests against measurement (in arXiv:1505.05245 and arXiv:2007.11150), r²SCAN put the d states of Zn and Cd 1.6 to 3.2 eV too high.", "Energies are from the Fermi level, and states are counted down to −12 eV, or −17 for Zn 3d and B 2p. A shell may have gaps between its marks, so its centre is a mean and needn't be a level. Weight in a distant band can pull a mark far out, and the centre too.", "Densities of states are of both spins, and are converged to about 5%, except beside narrow peaks and in dips. Those at the Fermi level are averaged over about 0.1 eV, so beside a steep edge they take in its tail.", "The rest of the states lies in shells that aren't named, such as most elements' outer s, or in no orbital, as between the atoms. Most metals' empty p shells aren't projected on, so their neighbours' counts and shares take in part of that weight.", "The remaining notes are on the crystal's structure and ground state.", "r²SCAN can give a metal moments that are too large, or that the real one lacks, and can choose the wrong order."], "caution": "The crystal's structure or ground state is in some doubt; see the notes after the results.", "values": {"filled_shells": {"Ni 3d": {"electrons_per_atom": 8.6, "centre_eV": -2.1, "lower_mark_eV": -4.0, "upper_mark_eV": -0.5}, "Rh 4d": {"electrons_per_atom": 8.4, "centre_eV": -2.97, "lower_mark_eV": -6.1, "upper_mark_eV": -1.0}, "Zn 3d": {"electrons_per_atom": 10.0, "centre_eV": -7.25, "lower_mark_eV": -7.7, "upper_mark_eV": -6.4}, "B 2p": {"electrons_per_atom": 2.4, "centre_eV": -4.86, "lower_mark_eV": -7.4, "upper_mark_eV": -1.7}}, "states_at_the_fermi_level_per_eV_per_atom": 0.28, "mean_states_per_eV_per_atom_in_ranges_from_the_fermi_level": {"−1.5 to 0 eV": 0.78, "−0.3 to 0 eV": 0.32, "0 to 0.3 eV": 0.3, "0 to 1.5 eV": 0.32}, "shares_at_the_fermi_level_percent": {"Rh 4d": 67, "Ni 3d": 9, "B 2p": 8, "Zn 3d": 1, "the rest": 15}, "states_at_the_fermi_level_per_eV_per_atom_of_its_element": {"Ni 3d": 0.94, "Rh 4d": 0.39, "Zn 3d": 0.008, "B 2p": 0.1}}, "structure": {"cell": {"a": 17.681, "c": 2.852}, "sites": [["Ni", "2a", 0, 0, 0], ["Rh", "4h", 0.0808, 0.5808, 0.5], ["Rh", "8j", 0.0476, 0.3256, 0.5], ["Rh", "8j", 0.0652, 0.8999, 0.5], ["Rh", "8j", 0.09, 0.7429, 0.5], ["Rh", "8j", 0.1587, 0.2112, 0.5], ["Zn", "4g", 0.2125, 0.7125, 0], ["Zn", "4g", 0.3314, 0.8314, 0], ["Zn", "4g", 0.4495, 0.9495, 0], ["Zn", "8i", 0.0316, 0.1863, 0], ["B", "8i", 0.0391, 0.6655, 0], ["B", "8i", 0.1234, 0.8334, 0]], "relaxed_in": "r²SCAN", "starting_structure": "a calculated one from the Materials Project"}, "ground_state": {"method": "r²SCAN", "program": "our DFT code", "energy_above_hull_meV_per_atom": 26, "magnetic_order": "ferromagnetic", "kind_of_order_is_decided_in_this_method": false}, "notes_on_the_results": {"notes": ["Within 1.5 eV of the Fermi level the density of states, per eV and atom and averaged over about 0.1 eV, is highest (1.22) at −1.20 eV. Within 1.5 eV of the Fermi level it is lowest (0.23) at +0.75 eV.", "The remaining notes are on the crystal's structure and ground state.", "The magnetic order is undecided, since the lowest states are too close to rank with confidence."]}, "run_times": {"this_property": ["Our DFT code, r²SCAN single point with density of states (74 atoms, 108 k-points, 368-point k-mesh for the density of states, spin-polarised): 18 min on 16 vCPUs (AMD EPYC)."]}}